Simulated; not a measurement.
{"formula": "Mg4ScS5", "space_group": "I4/mmm", "property": "plasma frequency and Fermi velocity", "method": {"name": "r²SCAN", "program": "The DFT code and BoltzTraP2 26.3.1", "known_error": "In our tests on 28 metals, its plasma frequencies missed the measured ones by 13% in the median and were mostly too high, most of all in the magnets Fe and FeSn, at 1.7 and 2.6 times the measured."}, "notes": ["BoltzTraP2 interpolated the bands from 273 irreducible k-points. The sums over the Fermi surface are at 300 K, without spin–orbit coupling. The plasma frequency is Drude's, unscreened. All electrons are taken to have one mean free path λ, which isn't calculated. Correlations that make electrons heavier are left out."], "structure": {"cell": {"a": 3.668, "c": 26.256}, "sites": [["Mg", "4e", 0, 0, 0.2006], ["Mg", "4e", 0, 0, 0.3993], ["Sc", "2a", 0, 0, 0], ["S", "2b", 0, 0, 0.5], ["S", "4e", 0, 0, 0.1013], ["S", "4e", 0, 0, 0.2998]], "relaxed_in": "r²SCAN", "starting_structure": "a calculated one from the Alexandria database"}, "values": {"plasma_frequency_eV": 2.58, "rms_fermi_velocity_1e5_m_per_s": 5.24, "resistivity_times_mean_free_path_1e-16_ohm_m2": 41.4, "lowest_plasma_frequency_eV": 0.43, "highest_plasma_frequency_eV": 3.14, "resistivity_times_mean_free_path_along_best_axis_1e-16_ohm_m2": 27.9, "resistivity_times_mean_free_path_along_worst_axis_1e-16_ohm_m2": null}, "ground_state": {"method": "r²SCAN", "program": "dft", "energy_above_hull_meV_per_atom": 41, "magnetic_order": "none"}, "notes_on_the_results": {"notes": ["The plasma frequency is 3.14 eV in the ab plane and 0.43 along c, with a root mean square of 2.58. On their own k-mesh, these sums have 0.16 states per eV and atom at the Fermi level.", "The resistivity times λ is 27.9 × 10⁻¹⁶ Ω m² in the ab plane and 1200 along c, with a harmonic mean of 41.4. A product of over 999 isn't given as a value, since it is only rough, and the k-mesh's noise can make it far too low."]}, "run_times": {"this_property": ["r²SCAN single point with band energies (10 atoms, 256 k-points, bands at 51 k-points): 16 s on 4 vCPUs (AMD EPYC).", "r²SCAN single point with band energies, 4 runs (10 atoms, 256 k-points): from 8 s (bands at 132 k-points) to 14 s (bands at 320 k-points) on 16 vCPUs (AMD EPYC), summing to 45 s.", "BoltzTraP2, band interpolation and Boltzmann transport, 3 runs (10 atoms, 3 bands): from 4 s (51 irreducible k-points) to 4 s (273 irreducible k-points) on 4 vCPUs (AMD EPYC), summing to 12 s.", "Together these used 14 vCPU-minutes."]}}